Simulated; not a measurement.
{"material": "rutile TiO₂ with 1 La for Ti and 1 interstitial H in 16 formula units, in the lowest arrangement found, stress-free", "wanted": "its energy against competing phases", "series": ["rutile TiO₂ with 1 M for Ti and 1 interstitial H in 16 formula units, in the lowest arrangement found, stress-free: M changes", "rutile TiO₂ with n times 1 La for Ti and 1 interstitial H, in the lowest arrangement found, stress-free: the share changes", "rutile TiO₂ with 1 La for Ti in 16 formula units, made neutral, in the lowest arrangement found, stress-free: what makes it neutral changes"], "method": "Plane-wave PAW DFT in VASP 6.6.1 (a patched build, r10), at 0 K and without spin, in a neutral periodic cell, Ti₁₅LaHO₃₂. It has a cutoff of 600 eV, mostly the GW potentials, a correction for Pulay stress, and 8 k-points, moved a quarter of a step off Γ. The learned potential PET-MAD relaxed all 10 distinct arrangements of the added and missing atoms. It then searched for distortions from 214 shaken starts, and PBEsol relaxed its lowest 6 minima and went on from the lowest. The arrangements had two searches, of which the second and longer favoured symmetric ones, and replaced the first only if PBEsol put it 3 meV per formula unit lower. Each functional relaxed the atoms and the lattice itself, and went on downhill wherever a vibration at Γ was unstable, alone or with a strain, whose stiffness was taken from the learned potential. So only distortions with this cell's period were tried. Each other phase has its own search and relaxations, in a cell and on a k-mesh of its own. HSE06's energies are for the r²SCAN+rVV10 structures, as PBEsol's on a fine k-mesh plus the hybrid's change from it on a coarse one.", "definitions": "A formula unit is that of the undoped host, TiO₂, with its share of any added or missing atoms. Energies have no zero-point or thermal part, and no surfaces. A cell's framework is the bonds of the cations on Ti's sites, up to 1.3 times each one's mean length. The cell counts as its phase while it keeps most of the ideal framework's bonds, gains few others, and keeps roughly its shape, so it may be tilted, distorted, or rebuilt around a dopant. Coordinations are Hoppe's effective ones.", "known_errors": ["Against measurements, where the first method is judged by marks that were set beforehand.", "The enthalpy from undoped rutile to anatase, brookite and α-PbO₂-type TiO₂, in r²SCAN+rVV10, PBEsol, the LDA and HSE06: 3 changes are off by 169%, 287%, 240% and 305% of their mean size (mark 50%); the sign is right in 0, 0, 0 and 0 of 3 (mark 100%). That misses.", "Every method here puts undoped anatase, brookite and α-PbO₂-type TiO₂ below rutile, though all three are measured to lie above it.", "In four cases, finer k-meshes moved these energies by up to 1.5 meV per formula unit (6% of that difference), and HSE06's by up to 4 meV (1% of that one).", "A doped cell is one arrangement, and not an average over them. So the arrangement, and the cell's shape, can decide the sign of a change, and of a trend with the share.", "The learned potential slightly favours polar forms. Of the first 135 cells that were searched again from another seed, two ended lower, by 1 and 4 meV per formula unit. "], "the anatase phase's energy over the rutile one's, in meV per formula unit": {"r²SCAN+rVV10": -2.4, "PBEsol": -58.8, "LDA": -26.5, "HSE06": -99.2, "methods_agree_on_the_sign": "yes"}, "changes": {"from": "rutile TiO₂, stress-free", "the anatase phase's energy over the rutile one's, in meV per formula unit": {"r²SCAN+rVV10": 1.9, "PBEsol": 4.0, "LDA": 8.1, "HSE06": -7.9, "methods_agree_on_the_sign": "no"}}, "each_phase_in_r²SCAN+rVV10": {"rutile": {"space_group": "P1", "a_b_c_A": [4.597, 4.674, 3.016], "volume_per_formula_unit_A3": 32.39, "mean_bond_A_and_coordination": {"Ti": [1.95, 5.6], "La": [2.315, 6.1], "H": [0.983, 1.0]}, "framework's_bonds": {"ideal": 96, "lost": 0, "new": 2}, "largest_shift_from_an_ideal_site_A": 0.53, "HSE06_gap_eV": 3.49}, "anatase": {"space_group": "Pm", "a_b_c_A": [3.777, 3.787, 10.007], "volume_per_formula_unit_A3": 35.79, "mean_bond_A_and_coordination": {"Ti": [1.939, 5.7], "La": [2.337, 5.9], "H": [0.971, 1.0]}, "framework's_bonds": {"ideal": 96, "lost": 2, "new": 0}, "largest_shift_from_an_ideal_site_A": 0.76, "HSE06_gap_eV": 3.57}}, "notes_on_the_results": {"doubts": ["The rutile cell is partly rebuilt, since its framework has 2 bonds that the ideal phase lacks."]}, "run_times": ["a search with the learned potential PET-MAD, 2 runs (49 atoms): 369 to 505 s each on 16 vCPUs (AMD EPYC).", "a search with the learned potential PET-MAD, 2 runs (49 atoms): 414 to 467 s each on 32 vCPUs (AMD EPYC, Intel Xeon).", "PBEsol relaxation in VASP, 16 runs (49 atoms): 409 to 1,327 s each on 32 vCPUs (AMD EPYC, Intel Xeon).", "PBEsol forces on displaced atoms in VASP, 32 runs (49 atoms): 1,136 to 4,102 s each on 32 vCPUs (AMD EPYC, Intel Xeon).", "r²SCAN+rVV10 relaxation in VASP, 4 runs (49 atoms): 594 to 2,503 s each on 32 vCPUs (AMD EPYC, Intel Xeon).", "PBEsol permittivity and Born charges by perturbation theory in VASP, 3 runs (49 atoms): 3,499 to 6,352 s each on 32 vCPUs (AMD EPYC, Intel Xeon).", "r²SCAN+rVV10 forces on displaced atoms in VASP, 17 runs (49 atoms): 1,030 to 2,934 s each on 32 vCPUs (AMD EPYC, Intel Xeon).", "r²SCAN+rVV10 relaxation under constant forces in VASP, 9 runs (49 atoms): 1,685 to 3,833 s each on 32 vCPUs (AMD EPYC, Intel Xeon).", "r²SCAN+rVV10 levels on a fine mesh in VASP (49 atoms): 3,115 s on 32 vCPUs (AMD EPYC).", "PBEsol relaxation under constant forces in VASP, 5 runs (49 atoms): 848 to 1,393 s each on 32 vCPUs (AMD EPYC, Intel Xeon).", "PBEsol levels on a fine mesh in VASP, 3 runs (49 atoms): 704 to 1,270 s each on 32 vCPUs (AMD EPYC, Intel Xeon).", "LDA relaxation in VASP, 3 runs (49 atoms): 700 to 1,232 s each on 32 vCPUs (AMD EPYC).", "LDA forces on displaced atoms in VASP, 9 runs (49 atoms): 606 to 2,034 s each on 32 vCPUs (AMD EPYC).", "LDA permittivity and Born charges by perturbation theory in VASP (49 atoms): 3,284 s on 32 vCPUs (AMD EPYC).", "LDA relaxation under constant forces in VASP, 3 runs (49 atoms): 701 to 1,310 s each on 32 vCPUs (AMD EPYC, Intel Xeon).", "LDA levels on a fine mesh in VASP (49 atoms): 825 s on 32 vCPUs (AMD EPYC).", "HSE06 single point in VASP, 2 runs (49 atoms): 1,272 to 1,928 s each on 32 vCPUs (AMD EPYC, Intel Xeon).", "dielectric-dependent hybrid single point in VASP (49 atoms): 2,064 s on 32 vCPUs (Intel Xeon)."]}